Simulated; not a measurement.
{"formula": "ZrTa2Sn", "space_group": "Cmcm", "property": "electric field gradients and quadrupole couplings", "method": {"name": "r²SCAN", "program": "dft", "known_error": "In our tests on 74 crystals, 83 quadrupole couplings of various elements lay typically 10% from the measured ones, and within 25% four times in five, though small ones can be far off."}, "notes": ["The gradients are for atoms at rest. Vzz is the tensor's principal value of largest size. A coupling is the size of eQVzz/h, for the isotope's tabulated quadrupole moment Q (Stone, IAEA, INDC(NDS)-0833, 2021). A site's number counts its element's sites in the structure's order.", "Spin–orbit coupling is left out, which can move the gradients at and beside Ta and Sn. In our tests it moved some heavy elements' by next to nothing, and Bi's in Bi₂Se₃ by over half."], "caution": "Some of these results are doubtful; see the notes after them.", "structure": {"cell": {"a": 4.287, "b": 20.366, "c": 3.751}, "sites": [["Zr", "4c", 0, 0.1936, 0.25], ["Ta", "4c", 0, 0.5543, 0.25], ["Ta", "4c", 0, 0.9428, 0.25], ["Sn", "4c", 0, 0.3388, 0.25]], "relaxed_in": "r²SCAN", "starting_structure": "a calculated one from the Alexandria database"}, "values": {"sites": {"Zr": {"Vzz_1e21_V_per_m2": -4.6, "asymmetry": 0.86, "isotope": "91Zr", "quadrupole_coupling_size_MHz": 19.6, "highest_NQR_line_MHz": 5.3}, "Ta1": {"Vzz_1e21_V_per_m2": -6.46, "asymmetry": 0.48, "Vzz_axis": "along a", "isotope": "181Ta", "quadrupole_coupling_size_MHz": 495, "highest_NQR_line_MHz": 104}, "Ta2": {"Vzz_1e21_V_per_m2": -5.0, "asymmetry": 0.95, "Vzz_axis": "along c", "isotope": "181Ta", "quadrupole_coupling_size_MHz": 383, "highest_NQR_line_MHz": 74.2}, "Sn": {"Vzz_1e21_V_per_m2": 2.56, "asymmetry": 0.87}}}, "ground_state": {"method": "r²SCAN", "program": "dft", "energy_above_hull_meV_per_atom": 56, "magnetic_order": "none"}, "notes_on_the_results": {"notes": ["By Löwdin's projections, Ta1's d orbitals hold 4.08 electrons, and dxy + dx²−y² − (dxz + dyz)/2 − dz² is −0.09, with z along the axis of Vzz; Ta2's d orbitals hold 4.06 electrons, and dxy + dx²−y² − (dxz + dyz)/2 − dz² is −0.09, with z along the axis of Vzz. These counts move charge from anions to cations, so they compare only between sites with like neighbours, and to about 0.03 electron. A positive imbalance makes Vzz more positive, but uneven p orbitals, which aren't counted, often outweigh it.", "At Zr and Sn, a coarser mesh of k-points may change the gradient by up to a quarter, or by 0.04 × 10²¹ V/m² where it is small.", "Where the asymmetry is near 1, Vzz's sign and axis say little."]}, "run_times": {"this_property": ["r²SCAN single point with electric field gradients, 2 runs (8 atoms): 14 s (1,152 k-points) and 21 s (2,520 k-points) on 16 vCPUs (AMD EPYC).", "r²SCAN single point (8 atoms, 528 k-points): 28 s on 4 vCPUs (AMD EPYC).", "Together these used 11 vCPU-minutes."]}}